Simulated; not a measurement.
{"formula": "CsK2SbI6", "space_group": "R3", "property": "relaxed structure and formation energy", "method": {"name": "r²SCAN+rVV10", "program": "our DFT code"}, "notes": ["A learned potential took the relaxation's first steps, and DFT finished it. No distortion of lower symmetry was looked for, except any that an order of spins or orbitals brings, so the crystal may be unstable against one.", "The values with spin–orbit coupling rest on a further run, with no atom moved. All the others leave it out. In our tests on six compounds, our DFT code and VASP differed by 0.01 eV per atom on average in the coupling's effect on the formation energy.", "The hull is built from a list of measured and predicted phases of these elements, in the same method. Most of those were relaxed by a learned potential and then loosely by DFT, which in a few left the potential's cell as it was.", "A label such as K1 counts that element's sites, in the structure's order.", "The formation energy is relative to bcc Cs, bcc K, rhombohedral Sb and solid I₂.", "Our list of phases has no other structure of this formula, so none was compared.", "The gap of a halide in r²SCAN+rVV10 is typically 25 to 35% too narrow, by our tests.", "With spin–orbit coupling a gap in r²SCAN+rVV10 is usually too narrow, so it needn't be nearer the real one than the gap without."], "values": {"formation_energy_eV_per_atom": -1.136, "energy_above_hull_meV_per_atom": 77, "cohesive_energy_eV_per_atom": 2.55, "band_gap_eV": 2.98, "gap_is_direct": true, "least_direct_gap_eV": 2.98, "density_g_per_cm3": 3.72, "volume_Å3_per_atom": 48.88, "magnetic_order": "none", "formation_energy_with_spin_orbit_eV_per_atom": -1.121, "band_gap_with_spin_orbit_eV": 2.6, "least_direct_gap_with_spin_orbit_eV": 2.6, "dimensions_of_bonding": 3, "is_polar": true, "nearest_neighbours_Å": {"Sb–I": 3.02, "K–I": 3.43, "Cs–I": 3.69}, "neighbours": {"Cs": "6 I (3 at 3.69 and 3 at 3.90 Å) [CsI₆ octahedron, angles 82 to 107°]", "K1": "6 I (3 at 3.43 and 3 at 3.53 Å) [KI₆ octahedron, angles 73 to 98°]", "K2": "6 I (3 at 3.45 and 3 at 3.56 Å) [KI₆ octahedron, angles 71 to 108°]", "Sb": "6 I (3 at 3.02 and 3 at 3.07 Å) [SbI₆ octahedron, angles 86 to 98°]", "I1": "1 Sb at 3.07 Å, 2 K at 3.45 and 3.53 Å and 1 Cs at 3.90 Å", "I2": "1 Sb at 3.02 Å, 2 K at 3.43 and 3.56 Å and 1 Cs at 3.69 Å"}, "lowest_mixture_of_other_formulas": [{"formula": "Cs3Sb2I9", "space_group": "P6_3/mmc", "share_of_atoms": 0.467, "formation_energy_eV_per_atom": -1.036, "structure_is_from": "the Materials Project"}, {"formula": "KI", "space_group": "Fm-3m", "share_of_atoms": 0.3, "formation_energy_eV_per_atom": -1.693, "structure_is_from": "the Materials Project"}, {"formula": "K3Sb2I9", "space_group": "P2_1/c", "share_of_atoms": 0.233, "formation_energy_eV_per_atom": -0.95, "structure_is_by_analogy": true}], "energy_above_that_mixture_meV_per_atom": 77}, "structure": {"cell": {"a": 8.696, "c": 22.39}, "sites": [["Cs", "3a", 0, 0, 0], ["K", "3a", 0, 0, 0.1967], ["K", "3a", 0, 0, 0.7243], ["Sb", "3a", 0, 0, 0.5236], ["I", "9b", 0.0533, 0.3658, 0.1123], ["I", "9b", 0.081, 0.7056, 0.273]], "relaxed_in": "r²SCAN+rVV10", "before_relaxation": {"source": "a calculated one from the Alexandria database", "space_group": "R3", "cell": {"a": 8.855, "c": 23.414}, "sites": [["Cs", "3a", 0, 0, 0], ["K", "3a", 0, 0, 0.1956], ["K", "3a", 0, 0, 0.7142], ["Sb", "3a", 0, 0, 0.5158], ["I", "9b", 0.0523, 0.3659, 0.1097], ["I", "9b", 0.0727, 0.686, 0.2625]]}}, "notes_on_the_results": {"notes": ["No moments survive from a start with parallel spins.", "The band gap is direct, at the zone-boundary point k = (0.5, 0, 0.5). The valence bands are as high at a point near k = (0, 0, 1), to within 0.01 eV. Here k is in the reciprocal axes of the conventional cell."], "on_the_method": {"known_error": "On compounds with a large volume per atom in our tests, it missed measured formation enthalpies by 0.06 eV per atom and volumes by 1.7% on average. Its competing phases and elements may have used any of our builds. Put on one zero, their energies agreed within 0.13 meV per atom in nine of ten, but about one magnetic run in fifty ended in another state."}}, "run_times": {"relaxation_and_ground_state": ["The learned potential PET-MAD, first guess at the structure, which DFT may not use (10 atoms): 10 s on 4 vCPUs (AMD EPYC).", "Our DFT code, r²SCAN+rVV10 single point, 2 runs (10 atoms): 5 s (16 k-points) and 13 s (25 k-points, spin-polarised) on 4 vCPUs (AMD EPYC).", "Our DFT code, r²SCAN+rVV10 relaxation, 2 runs (10 atoms): 8 s (25 k-points, 8 steps) and 8 s (98 k-points, 2 steps) on 16 vCPUs (AMD EPYC).", "Our DFT code, r²SCAN+rVV10 single point with band energies, 3 runs (10 atoms, 25 k-points): from 6 s (bands at 31 k-points) to 22 s (bands at 44 k-points) on 16 vCPUs, summing to 36 s.", "Our DFT code, r²SCAN+rVV10+SOC single point with band energies, 2 runs (10 atoms, 16 k-points): 9 s (bands at 11 k-points) and 10 s (with a search for the band edges over many further k-points) on 16 vCPUs (AMD EPYC).", "Together these used 21 vCPU-minutes."]}}